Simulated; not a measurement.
{"formula": "Zn2Ga12Al5", "space_group": "C2/m", "property": "Bader charges", "method": {"name": "r²SCAN, with Bader's analysis of the density", "program": "our DFT code", "known_error": "In our tests on over 100 crystals, our DFT code's and VASP's mean charges of an element differed by 0.01 e in the median, and by about 0.3 e at most, in perchlorates, where our DFT code's match a calculation with all the electrons."}, "notes": ["Sites are numbered by element in the order of the structure's list, and are given only where an element's atoms differ by 0.05 e or more.", "A Bader charge is not an oxidation state: in a salt it's usually smaller, and in an alloy it also counts how the atoms share the space.", "Our own script averages the atoms' charges, and gives any maximum of the density on a bond between two like atoms of a non-metal or metalloid to those atoms.", "Electrons between the atoms, as in an electride, count as an atom's unless the density has a maximum there."], "caution": "The crystal's structure or ground state is in some doubt; see the notes after the results.", "structure": {"cell": {"a": 13.438, "b": 7.749, "c": 6.583, "beta": 103.02}, "sites": [["Zn", "4g", 0, 0.2952, 0], ["Ga", "4i", 0.0906, 0, 0.9226], ["Ga", "4i", 0.4136, 0, 0.6867], ["Ga", "8j", 0.0925, 0.2966, 0.658], ["Ga", "8j", 0.1948, 0.2068, 0.2418], ["Al", "2c", 0, 0, 0.5], ["Al", "4i", 0.2044, 0, 0.5816], ["Al", "4i", 0.3059, 0, 0.0201]], "relaxed_in": "r²SCAN", "starting_structure": "a calculated one from the Alexandria database"}, "values": {"mean_charges_e": {"Zn": 0.03, "Ga": -0.27, "Al": 0.64}, "charges_of_unlike_sites_e": {"Ga1": -0.25, "Ga2": -0.25, "Ga3": -0.25, "Ga4": -0.31, "Al1": 0.55, "Al2": 0.63, "Al3": 0.69}, "mean_basin_volumes_Å3": {"Zn": 15.7, "Ga": 19.2, "Al": 14.5}}, "ground_state": {"method": "r²SCAN", "program": "our DFT code", "energy_above_hull_meV_per_atom": 126, "magnetic_order": "none"}, "notes_on_the_results": {"notes": ["The remaining notes are on the crystal's structure and ground state.", "The crystal's relaxation moved far from the starting structure."]}, "run_times": {"this_property": ["Our DFT code, r²SCAN single point with Bader charges (19 atoms, 300 k-points): 38 s on 16 vCPUs (Intel Xeon)."]}}